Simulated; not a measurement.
{"material": "amorphous Ti₂₇La₂₆Nb₁₉Te₂₈ oxide", "family": "optical oxide films and glasses", "design": {"base": "Ti", "second": "La", "second_percent": 26, "third": "Te", "third_percent": 28, "fourth": "Nb", "fourth_percent": 19}, "nominal_atomic_percent": {"La": 8.77, "Nb": 6.41, "O": 66.27, "Te": 9.44, "Ti": 9.11}, "method": "One cell of this glass, which learned potentials quenched from the melt and DFT then relaxed. One cell's values scatter about the glass's. Springs kept the hot anions from pairing. So fast a quench leaves more disorder than a real glass has, and the composition may really crystallise or unmix. VASP then calculated the cells in r²SCAN+rVV10 at one k-point, without spin. A cell counts as relaxed if no force is over 0.15 eV/Å. A learned potential proposes how the ions follow a strain or a field, and directions in which it slides are pinned. That can leave one cell's modulus a fifth too high. The moduli are Voigt's averages, an upper bound. Neighbours are counted within 1.32 times the cation's usual distance to its three nearest anions, and their means are over the cations. The mean bond length averages each kind of bond's median. The formation energy is from the elements' crystals and molecules, whose runs had their own cutoff and k-meshes, with no correction. The electrons' responses are plain r²SCAN's. The spectrum is of independent electrons on a finer mesh, with the empty bands raised by HSE06's shift. Tauc's line is fitted where α is 30,000 to 200,000 per cm, and no gap is given where it ends well below the cells' lowest transitions. The index is at 633 nm, from ε∞ in a finite field, with that spectrum's dispersion.", "check_against_measurements": {"summary": "Against measurements on dense films and bulk glasses of oxides and oxynitrides, this method's mean error, and its root-mean-square error in a change, were: density 1% low and 5% (45 cases); Young's modulus 18% low and 21% (29 cases); index 1% high and 3% (34 cases); dielectric constant κ 3% low and 37% (76 cases); Tauc gap 13% low and 23% (31 cases, and 1 with no value). Over amorphous materials of all sorts, they were 1% high and 2% for 50 bond lengths, and 1% high and 13% for 53 coordination numbers. No formation energy or thermal conductivity was compared.", "properties": {"density": {"bar": "met", "least_change_taken_as_resolved": "12%"}, "Young's modulus": {"bar": "missed, with an error in a change of 21% (23% among films), against a bar of 11% and 64% for predicting no change", "least_change_taken_as_resolved": "26%"}, "refractive index": {"bar": "missed, with an error in a change of 4.1% among films, against a bar of 3.5% and 19% for predicting no change", "least_change_taken_as_resolved": "7%"}, "dielectric constant κ": {"bar": "missed, with an error in a change of 37% (45% among films), against a bar of 15% and 90% for predicting no change", "least_change_taken_as_resolved": "57%"}, "Tauc gap": {"bar": "missed, with an error in a change of 23%, against a bar of 9% and 39% for predicting no change", "least_change_taken_as_resolved": "26%"}, "mean bond length": {"bar": "missed, with an error in a change of 2.7% among films, against a bar of 2% and 22% for predicting no change", "least_change_taken_as_resolved": "4%"}, "mean coordination number": {"bar": "missed, with an error in a change of 13% (15% among films), against a bar of 10% and 69% for predicting no change", "least_change_taken_as_resolved": "17%"}}}, "atoms_in_the_cell": {"La": 9, "Nb": 7, "O": 67, "Te": 9, "Ti": 9}, "density_g_per_cm3": 5.095, "youngs_modulus_gpa": 69.716, "mean_coordination": 5.676, "mean_bond_length_angstrom": 2.162, "formation_energy_ev_per_atom": -2.76, "static_dielectric_constant": 21.783, "refractive_index": 2.151, "tauc_gap_ev": 4.014, "bulk_modulus_gpa": 60.509, "shear_modulus_gpa": 26.65, "electronic_dielectric_constant": 4.404, "hse06_gap_between_levels_at_gamma_ev": 3.732, "failures": [], "structure_from_the_learned_potential": {"cubic_cell_side_angstrom": 11.404, "positions_angstrom": {"La": [[6.89, 3.278, 10.323], [0.936, 0.997, 1.44], [2.709, 5.969, 5.873], [10.479, 7.161, 4.99], [6.34, 7.372, 9.156], [9.346, 5.628, 0.681], [3.043, 9.154, 0.674], [8.703, 10.53, 5.817], [6.318, 1.707, 4.767]], "Nb": [[3.822, 4.808, 9.191], [6.561, 7.933, 4.26], [7.834, 5.303, 6.883], [6.888, 9.255, 0.874], [1.318, 5.169, 11.081], [9.846, 6.865, 8.793], [9.355, 3.966, 3.838]], "O": [[6.164, 8.896, 2.716], [5.874, 9.022, 7.712], [5.603, 2.129, 0.602], [0.469, 5.143, 1.436], [7.329, 7.292, 0.866], [3.119, 2.214, 2.125], [4.391, 5.646, 4.353], [9.645, 5.548, 3.021], [1.474, 1.402, 3.99], [3.761, 3.997, 7.116], [1.06, 10.767, 7.891], [8.09, 10.816, 7.96], [11.132, 2.884, 8.676], [8.629, 9.696, 1.403], [0.506, 9.957, 0.941], [6.748, 6.326, 3.287], [7.033, 5.022, 8.517], [5.605, 10.677, 0.785], [3.934, 1.696, 5.395], [8.251, 0.773, 3.913], [10.158, 1.163, 0.354], [8.636, 6.875, 10.146], [2.391, 3.932, 4.292], [7.538, 3.681, 3.77], [9.217, 5.067, 5.499], [4.174, 6.345, 8.21], [10.27, 0.68, 6.379], [2.408, 9.705, 9.889], [9.645, 2.73, 2.319], [2.505, 10.733, 2.613], [10.856, 9.213, 6.48], [0.65, 3.247, 11.266], [9.663, 5.029, 7.988], [9.266, 3.589, 10.742], [6.253, 10.606, 5.446], [3.114, 0.346, 0.105], [0.102, 6.743, 7.272], [5.901, 1.659, 7.233], [7.218, 9.516, 10.304], [2.422, 8.019, 2.708], [4.659, 3.097, 9.256], [3.066, 10.521, 5.002], [10.692, 7.608, 1.789], [6.66, 4.016, 6.02], [1.865, 8.235, 5.56], [4.906, 0.64, 3.094], [11.147, 5.725, 9.985], [0.873, 6.264, 3.91], [6.662, 6.455, 5.778], [0.926, 4.342, 6.453], [4.84, 8.355, 5.224], [1.372, 1.713, 6.624], [5.151, 8.003, 0.089], [5.382, 5.539, 10.453], [0.695, 0.682, 10.35], [8.302, 8.454, 4.612], [3.118, 4.658, 11.088], [1.868, 4.849, 8.989], [10.802, 3.005, 4.687], [10.822, 8.501, 9.089], [5.167, 3.47, 3.462], [7.697, 1.055, 10.142], [1.811, 6.93, 0.358], [8.492, 7.22, 7.462], [0.1, 9.244, 3.672], [7.113, 4.77, 0.791], [10.363, 11.379, 2.627]], "Te": [[4.078, 2.116, 7.352], [3.507, 3.987, 2.766], [2.305, 0.156, 9.622], [6.792, 11.126, 9.229], [4.804, 9.86, 6.398], [0.573, 0.042, 6.132], [0.805, 8.598, 7.72], [8.866, 0.996, 2.001], [5.743, 6.148, 0.899]], "Ti": [[10.607, 9.53, 1.962], [4.641, 0.892, 1.228], [0.9, 6.808, 2.179], [6.087, 4.986, 4.473], [1.078, 2.876, 5.175], [3.194, 0.584, 3.905], [1.934, 9.226, 3.994], [0.117, 4.479, 8.088], [10.622, 2.441, 10.478]]}}, "structure_relaxed_by_dft": {"cubic_cell_side_angstrom": 11.405, "positions_angstrom": {"La": [[6.903, 3.262, 10.331], [0.925, 0.989, 1.451], [2.732, 5.992, 5.853], [10.479, 7.17, 4.979], [6.341, 7.376, 9.146], [9.366, 5.614, 0.674], [3.052, 9.165, 0.658], [8.698, 10.531, 5.843], [6.312, 1.708, 4.743]], "Nb": [[3.845, 4.815, 9.188], [6.552, 7.926, 4.282], [7.841, 5.287, 6.886], [6.843, 9.244, 0.883], [1.327, 5.179, 11.076], [9.84, 6.861, 8.806], [9.368, 3.966, 3.852]], "O": [[6.141, 8.871, 2.723], [5.832, 9.049, 7.734], [5.57, 2.123, 0.586], [0.499, 5.158, 1.448], [7.332, 7.278, 0.873], [3.11, 2.21, 2.161], [4.396, 5.631, 4.311], [9.663, 5.54, 3.025], [1.462, 1.399, 4.014], [3.792, 4.019, 7.115], [1.026, 10.785, 7.905], [8.064, 10.801, 7.976], [11.177, 2.908, 8.679], [8.591, 9.689, 1.409], [0.5, 9.941, 0.939], [6.765, 6.327, 3.287], [7.032, 4.983, 8.509], [5.535, 10.651, 0.791], [3.928, 1.704, 5.382], [8.266, 0.752, 3.933], [10.149, 1.178, 0.377], [8.624, 6.853, 10.149], [2.395, 3.964, 4.276], [7.548, 3.663, 3.763], [9.231, 5.051, 5.509], [4.182, 6.371, 8.235], [10.277, 0.679, 6.394], [2.384, 9.725, 9.892], [9.669, 2.692, 2.367], [2.49, 10.754, 2.601], [10.847, 9.203, 6.472], [0.644, 3.26, 11.291], [9.672, 5.033, 7.996], [9.285, 3.582, 10.726], [6.236, 10.597, 5.451], [3.071, 0.356, 0.092], [0.097, 6.75, 7.27], [5.907, 1.662, 7.2], [7.196, 9.523, 10.309], [2.454, 8.022, 2.7], [4.675, 3.088, 9.238], [3.102, 10.511, 4.97], [10.683, 7.595, 1.769], [6.672, 4.005, 6.004], [1.858, 8.244, 5.542], [4.906, 0.637, 3.08], [11.154, 5.75, 9.996], [0.875, 6.288, 3.903], [6.659, 6.437, 5.769], [0.97, 4.361, 6.451], [4.841, 8.342, 5.275], [1.384, 1.733, 6.637], [5.161, 7.992, 0.093], [5.413, 5.522, 10.457], [0.663, 0.702, 10.352], [8.294, 8.456, 4.619], [3.13, 4.661, 11.078], [1.879, 4.88, 8.991], [10.823, 3.023, 4.706], [10.811, 8.511, 9.072], [5.178, 3.471, 3.436], [7.686, 1.034, 10.151], [1.81, 6.943, 0.345], [8.453, 7.197, 7.481], [0.104, 9.229, 3.646], [7.132, 4.754, 0.792], [10.357, 11.362, 2.628]], "Te": [[4.095, 2.132, 7.346], [3.516, 3.997, 2.76], [2.264, 0.165, 9.62], [6.774, 11.116, 9.243], [4.781, 9.874, 6.405], [0.584, 0.076, 6.147], [0.781, 8.607, 7.714], [8.872, 0.99, 2.02], [5.768, 6.123, 0.898]], "Ti": [[10.591, 9.51, 1.951], [4.598, 0.893, 1.22], [0.909, 6.827, 2.171], [6.109, 4.973, 4.452], [1.104, 2.898, 5.171], [3.206, 0.598, 3.899], [1.947, 9.228, 3.976], [0.146, 4.499, 8.077], [10.645, 2.43, 10.479]]}}, "run_times": ["melt and quench on the learned potential PET-MAD-S 1.6 (with VASP's single points, to correct its pressure), 6 runs (98 to 101 atoms): 4,878 to 8,306 s each on 4 vCPUs (AMD EPYC, Intel Xeon).", "r²SCAN+rVV10 relaxation in VASP, 6 runs (98 to 101 atoms): 950 to 1,825 s each on 16 vCPUs (AMD EPYC, Intel Xeon).", "r²SCAN response to a field in VASP, 4 runs (98 to 101 atoms): 3,172 to 4,492 s each on 16 vCPUs (AMD EPYC, Intel Xeon).", "r²SCAN response to a field in VASP (again, by damped steps, as the Born charges had missed their sum rule) (101 atoms): 5,274 s on 16 vCPUs (AMD EPYC).", "r²SCAN+rVV10 force constants in VASP, 4 runs (98 to 101 atoms): 859 to 2,793 s each on 16 vCPUs (AMD EPYC, Intel Xeon).", "r²SCAN+rVV10 elastic constants in VASP, 6 runs (98 to 101 atoms): 1,124 to 3,204 s each on 16 vCPUs (AMD EPYC, Intel Xeon).", "HSE06 levels in VASP, 4 runs (98 to 101 atoms): 489 to 554 s each on 16 vCPUs (AMD EPYC).", "r²SCAN optical spectrum in VASP, 4 runs (98 to 101 atoms): 1,246 to 1,586 s each on 16 vCPUs (AMD EPYC)."]}